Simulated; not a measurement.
{"formula": "K2FeCr2O8·2H2O", "space_group": "P-1", "property": "relaxed structure and formation energy", "method": {"name": "r²SCAN+U (U = 2.5 eV on Fe and 1 eV on Cr)", "program": "dft", "known_error": "On oxides and halides with a U in our tests, it missed measured formation enthalpies by 0.03 eV per atom and volumes by 1% on average. Its competing phases and elements may have used any of our builds. Put on one zero, their energies agreed within 0.13 meV per atom in nine of ten, but about one magnetic run in fifty ended in another state."}, "notes": ["The hull is built from a list of measured and predicted phases of these elements, in the same method. Most of those were relaxed by a learned potential and then loosely by DFT, which in a few left the potential's cell as it was.", "The energies of the metals with a U, and of O₂, F₂ and Cl₂, each have a shift that is fitted to measured formation enthalpies.", "The formation energy leaves out zero-point energy, which matters with so much hydrogen.", "A label such as O1 counts that element's sites, in the structure's order.", "The formation energy is relative to bcc K, Fe's fitted energy, Cr's fitted energy, O₂'s fitted energy and H₂ molecules.", "Our list of phases has no other structure of this formula, so none was compared.", "In our tests on oxides, the gap in r²SCAN with a U missed measured ones by 0.5 eV on average, and was about as often too wide as too narrow.", "r²SCAN+U can choose the wrong magnetic order, or give one to a crystal that really has none."], "caution": "Some of these results are doubtful; see the notes after them.", "values": {"formation_energy_eV_per_atom": -1.662, "energy_above_hull_meV_per_atom": 22, "band_gap_eV": 1.25, "gap_is_direct": false, "least_direct_gap_eV": 1.31, "density_g_per_cm3": 2.85, "volume_Å3_per_atom": 12.35, "magnetic_order": "ferromagnetic", "kind_of_order_is_decided_in_this_method": false, "net_moment_μB_per_formula_unit": 4.0, "dimensions_of_bonding": 3, "is_polar": false, "nearest_neighbours_Å": {"O–H": 0.98, "Cr–O": 1.63, "Fe–O": 2.06, "K–O": 2.71}, "neighbours": {"K": "9 O (7 at 2.71 to 2.92 and 2 at 3.30 to 3.36 Å) [1 more O at 3.56 Å]", "Fe": "6 O (2 at 2.06, 2 at 2.10 and 2 at 2.17 Å) [FeO₆ octahedron]", "Cr": "4 O (2 at 1.63, 1 at 1.65 and 1 at 1.68 Å) [CrO₄ tetrahedron]", "O1": "2 H at 0.98 Å (103° apart), 1 Fe at 2.17 Å and 1 K at 2.77 Å", "O2": "1 Cr at 1.68 Å, 1 Fe at 2.06 Å (Cr–O–Fe 129°) and 2 K at 2.78 and 2.81 Å", "O3": "1 Cr at 1.63 Å and 3 K (1 at 2.92, 1 at 3.30 and 1 at 3.36 Å)", "O4": "1 Cr at 1.65 Å, 1 Fe at 2.10 Å (Cr–O–Fe 136°) and 1 K at 2.76 Å", "O5": "1 Cr at 1.63 Å and 2 K at 2.71 and 2.79 Å", "H1 and H2": "1 O at 0.98 Å, facing 1 O at 1.79 to 1.83 Å (O–H···O 153 to 165°)"}, "shortest_distances_of_other_pairs_Å": {"Fe–Cr": 3.38, "K–Cr": 3.46, "K–Fe": 3.81, "Cr–Cr": 3.9}, "lowest_mixture_of_other_formulas": [{"formula": "K2Cr2O7", "space_group": "C2/c", "share_of_atoms": 0.386, "formation_energy_eV_per_atom": -1.938, "structure_is_from": "the Materials Project"}, {"formula": "FeO(OH)", "space_group": "Pnma", "share_of_atoms": 0.21, "formation_energy_eV_per_atom": -1.488, "structure_is_from": "the Materials Project"}, {"formula": "H2O", "space_group": "Cmc2_1", "share_of_atoms": 0.158, "formation_energy_eV_per_atom": -1.094, "structure_is_from": "the Materials Project"}, {"formula": "Cr(OH)3", "space_group": "R-3", "share_of_atoms": 0.123, "formation_energy_eV_per_atom": -1.577, "structure_is_by_analogy": true}, {"formula": "K2CrO4", "space_group": "Pnma", "share_of_atoms": 0.123, "formation_energy_eV_per_atom": -2.085, "structure_is_from": "the Materials Project"}], "energy_above_that_mixture_meV_per_atom": 22}, "structure": {"cell": {"a": 5.649, "b": 6.38, "c": 7.371, "alpha": 109.72, "beta": 96.99, "gamma": 105.29}, "sites": [["K", "2i", 0.2763, 0.6695, 0.2657], ["Fe", "1a", 0, 0, 0], ["Cr", "2i", 0.3637, 0.6992, 0.7743], ["O", "2i", 0.041, 0.0054, 0.2983], ["O", "2i", 0.1494, 0.7303, 0.9109], ["O", "2i", 0.2714, 0.4316, 0.6085], ["O", "2i", 0.3618, 0.2508, 0.0834], ["O", "2i", 0.393, 0.8865, 0.6665], ["H", "2i", 0.127, 0.9996, 0.6791], ["H", "2i", 0.1492, 0.1578, 0.3997]], "relaxed_in": "r²SCAN+U (U = 2.5 eV on Fe and 1 eV on Cr)", "before_relaxation": {"source": "a calculated one from the Open Quantum Materials Database", "space_group": "P-1", "cell": {"a": 5.561, "b": 6.271, "c": 7.135, "alpha": 108.47, "beta": 96.35, "gamma": 106.06}, "sites": [["K", "2i", 0.2898, 0.673, 0.2587], ["Fe", "1a", 0, 0, 0], ["Cr", "2i", 0.3566, 0.6919, 0.7725], ["O", "2i", 0.0453, 0.0053, 0.3021], ["O", "2i", 0.127, 0.713, 0.9059], ["O", "2i", 0.2758, 0.42, 0.6039], ["O", "2i", 0.3693, 0.2495, 0.0692], ["O", "2i", 0.387, 0.8855, 0.6579], ["H", "2i", 0.1253, 0.9925, 0.6704], ["H", "2i", 0.1613, 0.16, 0.4052]]}}, "notes_on_the_results": {"notes": ["DFT reaches this structure both by itself and after a learned potential has taken the relaxation's first steps. No distortion of lower symmetry was looked for, except any that an order of spins or orbitals brings, so the crystal may be unstable against one.", "Another state ties with parallel spins, which are shown by convention.", "Through its 6 O, Fe shares corners with 4 Cr. Through its 4 O, Cr shares corners with 2 Fe. That count leaves out K.", "The magnetic order is undecided, since the lowest states are too close to rank with confidence.", "Occupations of the d shells' natural orbitals, out of 1 for each spin, with U = 1 eV on Cr and 2.5 eV on Fe: Fe, majority 1.00, 0.99 × 3, 0.97 and minority 0.95, 0.13, 0.08, 0.04, 0.03; Cr, majority 0.45 × 2, 0.44, 0.43 × 2 and minority 0.45, 0.44, 0.43 × 2, 0.40.", "The electrons with a U may settle in several states, and this is the lowest that a search found in this cell.", "The band gap runs from the top of the valence bands at a point near k = (0.21, 0.29, −0.5) in the minority spin to the bottom of the conduction bands at the zone-boundary point k = (0.5, −0.5, 0) in the other. The least direct gap within one spin lies at the zone-boundary point k = (0.5, 0, 0). Here k is in the reciprocal axes of the conventional cell."]}, "run_times": {"relaxation_and_ground_state": ["The learned potential PET-OMat, first guess at the structure, which DFT may not use (19 atoms): 13 s on 4 vCPUs (Intel Xeon).", "r²SCAN+U single point, 25 runs (spin-polarised): from 6 s (19 atoms, 36 k-points, light settings) to 70 s (38 atoms, 105 k-points) on 16 vCPUs, summing to 8.1 min.", "r²SCAN+U single point (19 atoms, 36 k-points, light settings): 9 s on 4 vCPUs (Intel Xeon).", "r²SCAN+U search for the lowest filling of the orbitals, 3 runs (19 atoms, 12 k-points, spin-polarised, light settings): 31 s to 2.6 min each on 4 vCPUs (Intel Xeon), summing to 5.3 min.", "r²SCAN+U relaxation, 2 runs (19 atoms, spin-polarised): 29 s (45 k-points, 8 steps) and 30 s (36 k-points, 6 steps) on 16 vCPUs (Intel Xeon).", "r²SCAN+U single point with band energies, 3 runs (19 atoms, 210 k-points, spin-polarised): from 35 s (bands at 15 k-points) to 48 s (bands at 157 k-points) on 16 vCPUs (Intel Xeon), summing to 2.0 min.", "Together these used 3.3 vCPU-hours."]}}